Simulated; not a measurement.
{"material": "Cu(001) on ZnWO₄(010) (wolframite structure)", "family": "metal films on oxides and halides", "design": {"metal": "Cu(001)", "substrate": "ZnWO4(010)"}, "interface": "Cu(001) on ZnWO₄(010) (wolframite structure)", "metal_structure": "fcc", "model": "A clean film on a clean face, at 0 K. It is strained to a common cell with at least six of its atoms to a layer, and never to a smaller one or a multiple of that, even where the two lattices match, so it usually meets the face at many different sites. The work of adhesion is the work to part them, or twice the metal's surface energy if that is less. The contact angle follows from it by the Young–Dupré equation.", "method": "r²SCAN+rVV10 with PAW at 450 eV, in the DFT code. The learned potential PET-MAD searched for the face's reconstruction and the film's placing, and DFT relaxed the lowest that it found, with the ceramic's lower half held and the film's outer layers rigid. There is no dipole correction. Each material's crystal and surface energy, and an insulator's band edges, were calculated once beforehand, and aren't among this design's timed runs.", "check_against_measurements": {"summary": "The work of adhesion was compared with published wetting, mostly read at second hand (Harding 1970, Ogino 1973, Li 1992, Gladkikh 2015, and others). Nearly all is of liquid drops, whose works were divided by 0.78, the median ratio of the liquids' measured tensions to the calculated surface energies. On 46 pairs, changes were 0.73 J/m² off, against 0.84 for predicting none, but changes of substrate alone were no better than predicting none, and Fe, Co and Ni on silica came out about 1 J/m² too low. So the least change is supported only for a change of metal. A single contact angle, fitted to all pairs, does better, at 0.60. Pairs that reacted in the laboratory were left out, though some are allowed here, such as Ti on MgO. The angle was not scored, and the height and the barrier are unchecked. Three pairs that were found later, on Y₂O₃ and BaTiO₃, were missed by 0.4 to 0.6 J/m², and leave those figures nearly as they are. Only 16 of the listed crystals were compared, so the rest are unchecked, as are films of Sb, Bi and compounds.", "properties": {"work of adhesion": {"bar": "missed, with an error in a change of 0.73 J/m² where at most 0.45 was allowed, and 73% of signs right where 80% were needed", "least_change_taken_as_resolved": "0.8 J/m²"}}, "failed": {"a work of adhesion's change between two substrates": "an error in a change of 0.68 J/m², against a bar of 0.45 and 0.60 for predicting no change"}}, "warnings": ["A barrier below about 1 eV may be no barrier at all, since r²SCAN's Fermi level stops near its own conduction edge, which lies up to 0.8 eV below HSE06's.", "There is no Hubbard U, and no spin unless the metal is a magnet, so electrons that pass to the oxide's cations are poorly described."], "work_of_adhesion_J_per_m2": 0.96, "work_to_part_J_per_m2": 0.96, "work_to_part_before_sides_relax_J_per_m2": 1.28, "work_to_part_by_PET_MAD_J_per_m2": 0.65, "given_back_as_sides_relax_J_per_m2": {"film": 0.02, "ceramic": 0.3}, "contact_angle_degrees": 122, "metal_surface_energy_J_per_m2": 2.02, "ceramic_surface_energy_mean_of_both_faces_J_per_m2": 0.68, "first_layer_above_highest_ceramic_atom_angstrom": 1.95, "first_layer_to_nearest_ceramic_atom": {"Cu–O": {"least_angstrom": 2.01, "mean_angstrom": 2.38, "film_atoms": 14, "film_atoms_near_the_least": 8, "near_means_within_angstrom": 0.35}, "Cu–Zn": {"least_angstrom": 2.63, "mean_angstrom": 2.88, "film_atoms": 14, "film_atoms_near_the_least": 10, "near_means_within_angstrom": 0.35}, "Cu–W": {"least_angstrom": 3.37, "mean_angstrom": 3.62, "film_atoms": 14, "film_atoms_near_the_least": 10, "near_means_within_angstrom": 0.35}}, "in_the_top_angstrom_of_a_cell_of_the_bare_face": "2 O and 1 Zn", "area_angstrom2": 91.3, "film_principal_strains": [0.0571, -0.0269], "angle_as_laid_between_film_shortest_in_plane_bond_and_face_shortest_repeat_degrees": 0.0, "k_mesh": [5, 2, 1], "electron_barrier_with_HSE06_edges_eV": 0.56, "ceramic_HSE06_gap_on_its_mesh_eV": 4.42, "barrier_range_over_the_middle_atoms_eV": 0.14, "barrier_definition": "The bulk's HSE06 conduction edge, lined up on the electrostatic potential at the slab's middle atoms, less the slab's r²SCAN+rVV10 Fermi level. The range is the span of those atoms' line-ups. That span is between single sites of a thin, relaxed slab, and isn't the mean's error. In 173 test designs the innermost atoms alone moved the mean by at most about 0.25 eV.", "bulk_HSE06_and_r2SCAN_edges_seconds_on_16_CPUs": 89, "crystals": ["ZnWO₄ is indexed in P2/c, with a = 4.657 Å, b = 5.696 Å, c = 4.901 Å, β = 90.5°, as DFT relaxed it. It started from the Crystallography Open Database's entry 1520641, which PET-MAD relaxed first."], "structure_relaxed_by_PET_MAD": {"cell_angstrom": [[-4.901, 0.0, 0.0], [0.152, -18.628, 0.0], [0.0, 0.0, 28.344]], "elements": ["O", "O", "O", "O", "O", "O", "O", "O", "Zn", "Zn", "Zn", "Zn", "W", "W", "W", "W", "O", "O", "O", "O", "O", "O", "O", "O", "O", "O", "O", "O", "O", "O", "O", "O", "W", "W", "W", "W", "Zn", "Zn", "Zn", "Zn", "O", "O", "O", "O", "O", "O", "O", "O", "O", "O", "O", "O", "O", "O", "O", "O", "Zn", "Zn", "Zn", "Zn", "W", "W", "W", "W", "O", "O", "O", "O", "O", "O", "O", "O", "O", "O", "O", "O", "O", "O", "O", "O", "W", "W", "W", "W", "Zn", "Zn", "Zn", "Zn", "O", "O", "O", "O", "O", "O", "O", "O", "Cu", "Cu", "Cu", "Cu", "Cu", "Cu", "Cu", "Cu", "Cu", "Cu", "Cu", "Cu", "Cu", "Cu", "Cu", "Cu", "Cu", "Cu", "Cu", "Cu", "Cu", "Cu", "Cu", "Cu", "Cu", "Cu", "Cu", "Cu", "Cu", "Cu", "Cu", "Cu", "Cu", "Cu", "Cu", "Cu", "Cu", "Cu", "Cu", "Cu", "Cu", "Cu", "Cu", "Cu", "Cu", "Cu", "Cu", "Cu", "Cu", "Cu", "Cu", "Cu", "Cu", "Cu", "Cu", "Cu"], "positions_angstrom": [[-2.002, -12.769, 5.503], [-2.04, -8.113, 5.503], [-2.078, -3.456, 5.503], [-1.964, -17.426, 5.503], [-0.241, -10.504, 5.5], [-0.279, -5.847, 5.5], [-0.317, -1.19, 5.5], [-0.203, -15.161, 5.5], [-3.553, -13.964, 6.032], [-3.591, -9.308, 6.032], [-3.629, -4.651, 6.032], [-3.515, -18.621, 6.032], [-1.123, -11.633, 6.558], [-1.161, -6.977, 6.558], [-1.199, -2.32, 6.558], [-1.084, -16.29, 6.558], [-4.516, -12.67, 7.081], [-4.554, -8.014, 7.081], [-4.592, -3.357, 7.081], [-4.478, -17.327, 7.081], [-2.633, -10.606, 7.081], [-2.671, -5.949, 7.081], [-2.709, -1.292, 7.081], [-2.595, -15.263, 7.081], [-0.21, -10.627, 8.253], [-0.248, -5.97, 8.253], [-0.286, -1.313, 8.253], [-0.172, -15.284, 8.253], [-2.045, -12.655, 8.256], [-2.083, -7.998, 8.256], [-2.121, -3.341, 8.256], [-2.007, -17.312, 8.256], [-3.578, -11.645, 8.725], [-3.616, -6.988, 8.725], [-3.654, -2.331, 8.725], [-3.54, -16.302, 8.725], [-1.148, -9.316, 9.477], [-1.186, -4.659, 9.477], [-1.225, -0.002, 9.477], [-1.11, -13.973, 9.477], [-2.84, -10.447, 9.826], [-2.878, -5.79, 9.826], [-2.916, -1.134, 9.826], [-2.802, -15.104, 9.826], [-4.322, -12.837, 9.826], [-4.36, -8.18, 9.826], [-4.398, -3.523, 9.826], [-4.284, -17.494, 9.826], [-1.868, -12.842, 11.273], [-1.898, -8.192, 11.275], [-1.945, -3.526, 11.232], [-1.841, -17.488, 11.246], [-0.389, -10.454, 11.272], [-0.424, -5.804, 11.245], [-0.472, -1.138, 11.231], [-0.366, -15.101, 11.277], [-3.563, -13.974, 11.489], [-3.595, -9.325, 11.49], [-3.634, -4.669, 11.47], [-3.68, 0.002, 11.47], [-1.127, -11.647, 12.365], [-1.143, -6.995, 12.35], [-1.209, -2.331, 12.318], [-1.124, -16.295, 12.352], [-4.473, -12.662, 12.809], [-4.494, -7.99, 12.816], [-4.562, -3.353, 12.787], [-4.47, -17.333, 12.793], [-2.683, -10.636, 12.81], [-2.702, -5.964, 12.794], [-2.76, -1.314, 12.789], [-2.679, -15.307, 12.818], [-0.238, -10.615, 14.048], [-0.238, -5.916, 13.999], [-0.288, -1.294, 13.978], [-0.234, -15.316, 14.066], [-2.02, -12.692, 14.05], [-2.042, -7.987, 14.062], [-2.137, -3.38, 13.978], [-2.036, -17.387, 13.999], [-3.577, -11.652, 14.41], [-3.579, -6.926, 14.408], [-3.66, -2.335, 14.385], [-3.594, -16.377, 14.41], [-1.117, -9.298, 15.26], [-1.164, -4.628, 15.163], [-1.259, -0.046, 15.163], [-1.149, -14.009, 15.277], [-2.821, -10.485, 15.566], [-2.823, -5.756, 15.572], [-2.802, -1.268, 15.584], [-2.779, -15.26, 15.579], [-4.331, -12.811, 15.571], [-4.402, -8.044, 15.574], [-4.524, -3.403, 15.58], [-4.352, -17.548, 15.572], [-4.681, -31.659, 17.503], [-4.678, -28.965, 17.615], [-4.71, -26.345, 17.524], [-4.743, -23.666, 17.608], [-4.747, -21.004, 17.508], [-4.756, -18.296, 17.494], [-4.638, -34.243, 17.62], [-7.095, -31.616, 17.61], [-7.094, -28.922, 17.507], [-7.133, -26.338, 17.624], [-7.172, -23.657, 17.493], [-7.176, -20.948, 17.508], [-7.186, -18.286, 17.604], [-7.061, -34.235, 17.524], [-5.866, -32.938, 19.292], [-5.888, -30.29, 19.287], [-5.908, -27.642, 19.294], [-5.934, -24.978, 19.283], [-5.977, -22.3, 19.248], [-5.952, -19.652, 19.248], [-5.995, -16.974, 19.281], [-3.419, -32.939, 19.307], [-3.437, -30.292, 19.284], [-3.454, -27.64, 19.307], [-3.489, -24.977, 19.287], [-3.494, -22.3, 19.266], [-3.533, -19.653, 19.267], [-3.537, -16.976, 19.286], [-4.653, -31.62, 21.064], [-4.675, -28.959, 21.064], [-4.696, -26.298, 21.064], [-4.718, -23.637, 21.064], [-4.74, -20.976, 21.064], [-4.762, -18.315, 21.064], [-4.631, -34.281, 21.064], [-7.104, -31.62, 21.064], [-7.125, -28.959, 21.064], [-7.147, -26.298, 21.064], [-7.169, -23.637, 21.064], [-7.19, -20.976, 21.064], [-7.212, -18.315, 21.064], [-7.082, -34.281, 21.064], [-5.867, -32.951, 22.844], [-5.889, -30.29, 22.844], [-5.911, -27.628, 22.844], [-5.933, -24.967, 22.844], [-5.954, -22.306, 22.844], [-5.976, -19.645, 22.844], [-5.998, -16.984, 22.844], [-3.417, -32.951, 22.844], [-3.438, -30.29, 22.844], [-3.46, -27.628, 22.844], [-3.482, -24.967, 22.844], [-3.504, -22.306, 22.844], [-3.525, -19.645, 22.844], [-3.547, -16.984, 22.844]]}, "structure_relaxed_by_DFT": {"cell_angstrom": [[-4.901, 0.0, 0.0], [0.152, -18.628, 0.0], [0.0, 0.0, 28.344]], "elements": ["O", "O", "O", "O", "O", "O", "O", "O", "Zn", "Zn", "Zn", "Zn", "W", "W", "W", "W", "O", "O", "O", "O", "O", "O", "O", "O", "O", "O", "O", "O", "O", "O", "O", "O", "W", "W", "W", "W", "Zn", "Zn", "Zn", "Zn", "O", "O", "O", "O", "O", "O", "O", "O", "O", "O", "O", "O", "O", "O", "O", "O", "Zn", "Zn", "Zn", "Zn", "W", "W", "W", "W", "O", "O", "O", "O", "O", "O", "O", "O", "O", "O", "O", "O", "O", "O", "O", "O", "W", "W", "W", "W", "Zn", "Zn", "Zn", "Zn", "O", "O", "O", "O", "O", "O", "O", "O", "Cu", "Cu", "Cu", "Cu", "Cu", "Cu", "Cu", "Cu", "Cu", "Cu", "Cu", "Cu", "Cu", "Cu", "Cu", "Cu", "Cu", "Cu", "Cu", "Cu", "Cu", "Cu", "Cu", "Cu", "Cu", "Cu", "Cu", "Cu", "Cu", "Cu", "Cu", "Cu", "Cu", "Cu", "Cu", "Cu", "Cu", "Cu", "Cu", "Cu", "Cu", "Cu", "Cu", "Cu", "Cu", "Cu", "Cu", "Cu", "Cu", "Cu", "Cu", "Cu", "Cu", "Cu", "Cu", "Cu"], "positions_angstrom": [[-2.002, -12.769, 5.503], [-2.04, -8.113, 5.503], [-2.078, -3.456, 5.503], [-1.964, -17.426, 5.503], [-0.241, -10.504, 5.5], [-0.279, -5.847, 5.5], [-0.317, -1.19, 5.5], [-0.203, -15.161, 5.5], [-3.553, -13.964, 6.032], [-3.591, -9.308, 6.032], [-3.629, -4.651, 6.032], [-3.515, -18.621, 6.032], [-1.123, -11.633, 6.558], [-1.161, -6.977, 6.558], [-1.199, -2.32, 6.558], [-1.084, -16.29, 6.558], [-4.516, -12.67, 7.081], [-4.554, -8.014, 7.081], [-4.592, -3.357, 7.081], [-4.478, -17.327, 7.081], [-2.633, -10.606, 7.081], [-2.671, -5.949, 7.081], [-2.709, -1.292, 7.081], [-2.595, -15.263, 7.081], [-0.21, -10.627, 8.253], [-0.248, -5.97, 8.253], [-0.286, -1.313, 8.253], [-0.172, -15.284, 8.253], [-2.045, -12.655, 8.256], [-2.083, -7.998, 8.256], [-2.121, -3.341, 8.256], [-2.007, -17.312, 8.256], [-3.578, -11.645, 8.725], [-3.616, -6.988, 8.725], [-3.654, -2.331, 8.725], [-3.54, -16.302, 8.725], [-1.148, -9.316, 9.477], [-1.186, -4.659, 9.477], [-1.225, -0.002, 9.477], [-1.11, -13.973, 9.477], [-2.84, -10.447, 9.826], [-2.878, -5.79, 9.826], [-2.916, -1.134, 9.826], [-2.802, -15.104, 9.826], [-4.322, -12.837, 9.826], [-4.36, -8.18, 9.826], [-4.398, -3.523, 9.826], [-4.284, -17.494, 9.826], [-1.875, -12.833, 11.236], [-1.903, -8.186, 11.232], [-1.948, -3.521, 11.193], [-1.847, -17.481, 11.201], [-0.383, -10.454, 11.235], [-0.416, -5.804, 11.203], [-0.465, -1.14, 11.19], [-0.36, -15.1, 11.231], [-3.564, -13.968, 11.542], [-3.597, -9.32, 11.543], [-3.634, -4.663, 11.522], [-3.68, 0.003, 11.521], [-1.128, -11.644, 12.349], [-1.146, -6.99, 12.328], [-1.205, -2.33, 12.3], [-1.12, -16.294, 12.326], [-4.482, -12.663, 12.776], [-4.5, -7.989, 12.779], [-4.565, -3.35, 12.747], [-4.478, -17.332, 12.745], [-2.673, -10.626, 12.777], [-2.69, -5.956, 12.747], [-2.747, -1.309, 12.746], [-2.668, -15.298, 12.778], [-0.248, -10.61, 14.008], [-0.25, -5.914, 13.954], [-0.293, -1.284, 13.938], [-0.237, -15.306, 14.014], [-2.008, -12.683, 14.009], [-2.03, -7.981, 14.015], [-2.118, -3.373, 13.943], [-2.018, -17.374, 13.949], [-3.578, -11.648, 14.39], [-3.584, -6.926, 14.38], [-3.656, -2.328, 14.364], [-3.586, -16.364, 14.378], [-1.121, -9.287, 15.298], [-1.16, -4.629, 15.191], [-1.255, -0.03, 15.179], [-1.145, -14.006, 15.308], [-2.873, -10.483, 15.554], [-2.87, -5.751, 15.536], [-2.835, -1.255, 15.553], [-2.82, -15.262, 15.567], [-4.279, -12.807, 15.559], [-4.348, -8.033, 15.567], [-4.481, -3.394, 15.555], [-4.304, -17.538, 15.535], [-4.688, -31.644, 17.48], [-4.68, -28.954, 17.568], [-4.729, -26.345, 17.497], [-4.745, -23.668, 17.566], [-4.752, -21.0, 17.495], [-4.76, -18.286, 17.469], [-4.636, -34.227, 17.564], [-7.092, -31.622, 17.564], [-7.086, -28.932, 17.483], [-7.139, -26.349, 17.565], [-7.163, -23.66, 17.467], [-7.173, -20.956, 17.5], [-7.18, -18.286, 17.562], [-7.047, -34.235, 17.498], [-5.861, -32.937, 19.255], [-5.887, -30.289, 19.248], [-5.912, -27.639, 19.256], [-5.935, -24.984, 19.24], [-5.972, -22.308, 19.218], [-5.953, -19.644, 19.217], [-5.992, -16.968, 19.239], [-3.414, -32.94, 19.267], [-3.436, -30.29, 19.226], [-3.458, -27.637, 19.268], [-3.486, -24.986, 19.229], [-3.496, -22.302, 19.227], [-3.528, -19.65, 19.225], [-3.537, -16.964, 19.23], [-4.65, -31.62, 21.002], [-4.672, -28.959, 21.002], [-4.694, -26.298, 21.002], [-4.716, -23.637, 21.002], [-4.737, -20.976, 21.002], [-4.759, -18.314, 21.002], [-4.629, -34.281, 21.002], [-7.101, -31.62, 21.002], [-7.123, -28.959, 21.002], [-7.145, -26.298, 21.002], [-7.166, -23.637, 21.002], [-7.188, -20.976, 21.002], [-7.21, -18.314, 21.002], [-7.079, -34.281, 21.002], [-5.865, -32.95, 22.782], [-5.887, -30.289, 22.782], [-5.908, -27.628, 22.782], [-5.93, -24.967, 22.782], [-5.952, -22.306, 22.782], [-5.974, -19.645, 22.782], [-5.995, -16.984, 22.782], [-3.414, -32.95, 22.782], [-3.436, -30.289, 22.782], [-3.458, -27.628, 22.782], [-3.48, -24.967, 22.782], [-3.501, -22.306, 22.782], [-3.523, -19.645, 22.782], [-3.545, -16.984, 22.782]]}, "run_times": ["search of a film's placings with PET-MAD (152 atoms): 132 s on 16 vCPUs (AMD EPYC).", "r²SCAN+rVV10 relaxation of a slab, 5 runs (56 to 152 atoms): 49 to 773 s each on 16 vCPUs (AMD EPYC).", "r²SCAN+rVV10 levels of a slab (152 atoms): 174 s on 16 vCPUs (AMD EPYC)."]}